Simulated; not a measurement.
{"formula": "TlCrBr3", "space_group": "Pm-3m", "property": "electric field gradients and quadrupole couplings", "method": {"name": "r²SCAN+U+rVV10 (U = 1 eV on Cr)", "program": "dft", "known_error": "In our tests on 74 crystals, none a known magnet or with a U, 83 quadrupole couplings lay typically 10% from the measured ones, but small ones can be far off, and in four salts with nearly degenerate d orbitals Fe's Mössbauer splittings were mostly 1.6 to 3 times too large."}, "notes": ["The gradients are for atoms at rest. Vzz is the tensor's principal value of largest size. A coupling is the size of eQVzz/h, for the isotope's tabulated quadrupole moment Q (Stone, IAEA, INDC(NDS)-0833, 2021).", "Spin–orbit coupling is left out, which can move the gradients at and beside Tl. In our tests it moved some heavy elements' by next to nothing, and Bi's in Bi₂Se₃ by over half.", "The gradients are those of the magnetic state, whose order, uneven filling of the orbitals or slight distortion can give a site a gradient or an asymmetry that the structure's symmetry forbids. Where it makes a site's atoms differ, the largest is given. An NQR line leaves out the hyperfine field of that order, which would split it.", "The remaining notes are on the crystal's structure and ground state.", "r²SCAN+U+rVV10 can choose the wrong magnetic order, or give one to a crystal that really has none."], "caution": "The crystal's structure or ground state is in some doubt; see the notes after the results.", "values": {"sites": {"Tl": {"Vzz_1e21_V_per_m2": 0.0}, "Cr": {"Vzz_1e21_V_per_m2": 0.0}, "Br": {"Vzz_1e21_V_per_m2": 25.2, "asymmetry": 0.0, "Vzz_axis": "along ⟨100⟩ (towards a neighbouring Cr)", "isotope": "79Br", "quadrupole_coupling_size_MHz": 188, "highest_NQR_line_MHz": 94.0}}}, "structure": {"cell": {"a": 5.2}, "sites": [["Tl", "1a", 0, 0, 0], ["Cr", "1b", 0.5, 0.5, 0.5], ["Br", "3c", 0, 0.5, 0.5]], "relaxed_in": "r²SCAN+U+rVV10 (U = 1 eV on Cr)", "starting_structure": "a calculated one from the Alexandria database"}, "ground_state": {"method": "r²SCAN+U+rVV10", "program": "dft", "energy_above_hull_meV_per_atom": 36, "magnetic_order": "ferromagnetic"}, "notes_on_the_results": {"notes": ["Among the atoms of Br, Vzz lies along 3 different directions.", "By Löwdin's projections, Br's p orbital along the axis of Vzz holds 1.70 electrons, and the two across it 1.87 each on average. These counts move charge from anions to cations, so they compare only between sites with like neighbours, and to about 0.03 electron. In our tests an imbalance of under 0.2 electron followed the gradient poorly.", "The remaining notes are on the crystal's structure and ground state.", "The Cr ions lie on a symmetry axis and, by a rough count from the net moment, may have their d level partly filled, and no run started from a Jahn–Teller distortion that alternates from ion to ion. So r²SCAN+U+rVV10 could have missed a gap that needs such a distortion, or an order of the orbitals or charges.", "The electrons with a U may settle in several states, and this is the lowest that a search found in this cell.", "The crystal comes out as a metal with its U, which suits insulators: a U favours moments, and an order of charges or orbitals that would open a gap can be missed."]}, "run_times": {"this_property": ["r²SCAN+U+rVV10 single point with electric field gradients (5 atoms, 2,916 k-points, spin-polarised): 11 s on 16 vCPUs (AMD EPYC).", "r²SCAN+U+rVV10 single point with electric field gradients (5 atoms, 1,372 k-points, spin-polarised): 14 s on 4 vCPUs (AMD EPYC).", "r²SCAN+U+rVV10 single point (5 atoms, 686 k-points, spin-polarised): 16 s on 4 vCPUs (AMD EPYC).", "Together these used 4.9 vCPU-minutes."]}}